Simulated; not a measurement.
{"formula": "Pa3PuO8", "space_group": "Pm-3m", "property": "band gap", "method": {"name": "HSE06, without phonons or spin–orbit coupling", "program": "dft", "known_error": "In our tests on four magnetic dioxides of actinides, HSE06 missed the measured gap by 0.3 eV on average."}, "notes": ["The least direct gap is taken within one spin.", "HSE06 with spin–orbit coupling isn't set up here for magnets.", "Spin–orbit coupling, which is left out, splits a partly filled f shell, and may change this gap markedly.", "The remaining notes are on the crystal's structure and ground state.", "Few compounds of Pa have been made, so a missing competing phase is likelier than usual.", "A partly filled 5f shell has several states in r²SCAN, and a calculation can end in one that is up to 0.1 eV per atom above the lowest, with another gap and another ranking of the magnetic orders.", "The ground state's moments on protactinium and plutonium are the spins alone, without the orbital moments that spin–orbit coupling brings. The real moments on protactinium and plutonium, and their order, may be quite different, or they may vanish.", "r²SCAN can give a metal moments that are too large, or that the real one lacks, and can choose the wrong order."], "caution": "Some of these results are doubtful; see the notes after them.", "values": {"band_gap_eV": 0.25, "gap_type": "indirect, but nearly direct", "valence_top_at": "X", "conduction_bottom_at": "M", "least_direct_gap_eV": 0.27, "least_direct_gap_at": "X", "band_gap_with_spin_orbit_eV": null}, "structure": {"cell": {"a": 5.449}, "sites": [["Pa", "3c", 0, 0.5, 0.5], ["Pu", "1a", 0, 0, 0], ["O", "8g", 0.2559, 0.2559, 0.2559]], "relaxed_in": "r²SCAN", "starting_structure": "a calculated one from the Alexandria database"}, "ground_state": {"method": "r²SCAN", "program": "dft", "energy_above_hull_meV_per_atom": 0, "band_gap_eV": 0.0, "band_gap_with_spin_orbit_eV": 0.0, "magnetic_order": "ferromagnetic", "kind_of_order_is_decided_in_this_method": false}, "notes_on_the_results": {"notes": ["Both edges belong to the majority spin.", "HSE06's state is the lower of two that were found with the d or f orbitals filled differently, by 15 meV per atom.", "The remaining notes are on the crystal's structure and ground state.", "The magnetic order is undecided, since the lowest states are too close to rank with confidence.", "r²SCAN puts the filled 5f levels of protactinium and plutonium too high and the empty ones too low, which can close a gap, and then makes its magnetic order unreliable. Such salts are usually insulators, so the real crystal may well have a gap.", "Spin–orbit coupling takes the ground state's density of states at the Fermi level from 0.48 to 0.59 per eV per atom."]}, "run_times": {"this_property": ["HSE06 single point with band energies, 3 runs (12 atoms, 5×5×5 k-mesh, bands at 13 k-points, spin-polarised): 16 to 29 min each on 16 vCPUs (Intel Xeon), summing to 68 min.", "PBEsol+U single point, 7 runs (12 atoms, 3×3×3 k-mesh, spin-polarised): 24 s to 2.8 min each on 4 vCPUs (Intel Xeon), summing to 8.1 min.", "PBEsol+U search for the lowest filling of the orbitals (12 atoms, 3×3×3 k-mesh, spin-polarised, light settings): 4.8 min on 4 vCPUs (Intel Xeon).", "Together these used 19 vCPU-hours."]}}